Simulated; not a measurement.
{"formula": "HoCo2Ge2", "space_group": "I4/mmm", "property": "relaxed structure and formation energy", "method": {"name": "r²SCAN", "program": "our DFT code", "known_error": "On magnetic metals in our tests, it missed measured formation enthalpies by 0.08 eV per atom and volumes by 2% on average. Its competing phases and elements may have used one too. Put on one zero, their energies agreed within 0.13 meV per atom in nine of ten, but about one magnetic run in fifty ended in another state."}, "notes": ["A learned potential took the relaxation's first steps, and DFT finished it. No distortion of lower symmetry was looked for, except any that an order of spins or orbitals brings, so the crystal may be unstable against one.", "The hull is built from a list of measured and predicted phases of these elements, in the same method. Most of those were relaxed by a learned potential and then loosely by DFT, which in a few left the potential's cell as it was.", "The states at the Fermi level are averaged over about 0.1 eV.", "The formation energy is relative to hcp Ho (taken without spin, though weak 5d moments would lower it by about 20 meV per atom), ferromagnetic fcc Co (lower in r²SCAN than its usual form) and diamond Ge.", "Our list of phases has no other structure of this formula, so none was compared.", "Ho is calculated as trivalent, with its 4f electrons held in the core, so their moment and levels are left out. Its PAW file is pslibrary's, regenerated with an added f projector that was set by agreement with VASP.", "Holding 4f in the core leaves false steps in formation energy from one lanthanide to the next. The energy above the hull mostly cancels these steps. r²SCAN puts the magnetic metals Cr, Fe and Co too low in energy beside many of their compounds, so one that has been made can seem unstable, most of all where that element is among its competing phases. In our tests, the formation energies of CoSb, Co₂P, Zr₂Co, HfCo₂, FeGe, FeSi and Cr₃Si lay about 0.1 to 0.2 eV per atom above measured ones, but those of Pt's alloys with Cr or Fe (CrPt₃, FePt, FePt₃ and Fe₃Pt) lay about as far below. A frozen 4f shell overstates the lanthanides' contraction. In our r²SCAN tests against measured cells, insulators' volumes were typically 2% too large with Pr or Nd and 1 to 2% too small with Dy to Tm, against 0.5% too large with Y, La or Lu.", "r²SCAN can give a metal moments that are too large, or that the real one lacks, and can choose the wrong order."], "caution": "Some of these results are doubtful; see the notes after them.", "structure": {"cell": {"a": 3.984, "c": 9.814}, "sites": [["Ho", "2a", 0, 0, 0], ["Co", "4d", 0, 0.5, 0.25], ["Ge", "4e", 0, 0, 0.3703]], "relaxed_in": "r²SCAN", "before_relaxation": {"source": "a calculated one from the Materials Project", "space_group": "I4/mmm", "cell": {"a": 3.911, "c": 10.026}, "sites": [["Ho", "2a", 0, 0, 0], ["Co", "4d", 0, 0.5, 0.25], ["Ge", "4e", 0, 0, 0.3724]]}}, "values": {"formation_energy_eV_per_atom": -0.559, "energy_above_hull_meV_per_atom": 0, "band_gap_eV": 0.0, "states_at_fermi_level_per_eV_per_atom": 0.48, "unenhanced_sommerfeld_coefficient_mJ_per_K2_per_mol_of_atoms": 1.13, "density_g_per_cm3": 9.13, "volume_Å3_per_atom": 15.58, "magnetic_order_without_4f_moments": "antiferromagnetic", "kind_of_order_is_decided_in_this_method": true, "net_moment_without_4f_moments_μB_per_formula_unit": 0.0, "dimensions_of_bonding": 3, "is_polar": false, "nearest_neighbours_Å": {"Co–Ge": 2.32, "Ho–Ge": 3.09}, "neighbours": {"Ho": "8 Ge at 3.09 Å and 8 Co at 3.16 Å [2 more Ge at 3.63 Å]", "Co": "4 Ge at 2.32 Å, 4 Co at 2.82 Å and 4 Ho at 3.16 Å", "Ge": "4 Co at 2.32 Å, 1 Ge at 2.55 Å and 4 Ho at 3.09 Å [1 more Ho at 3.63 Å]"}, "shortest_distances_of_other_pairs_Å": {"Ho–Ho": 3.98}, "lowest_mixture_of_other_formulas": [{"formula": "Ho2Co3Ge5", "space_group": "C2/c", "share_of_atoms": 0.571, "formation_energy_eV_per_atom": -0.534, "structure_is_from": "the Materials Project"}, {"formula": "Ho3Co2Ge4", "space_group": "C2/m", "share_of_atoms": 0.257, "formation_energy_eV_per_atom": -0.735, "structure_is_from": "the Materials Project"}, {"formula": "Co", "share_of_atoms": 0.171}], "energy_above_that_mixture_meV_per_atom": -65}, "measured": ["The measured magnetic order of its Ho atoms is antiferromagnetic, with ferromagnetic planes coupled antiferromagnetically, by neutron scattering, on a polycrystal, at low temperature (quoted by Kong et al., arXiv:1311.3321, 2013). The calculation holds the 4f electrons of Ho in the core, and so leaves out their moments.", "The measured Néel temperature of its Ho atoms is 8.4 K, the upper of two close transitions, from the specific heat, on a single crystal (Kong et al., arXiv:1311.3321, 2013). The calculation holds the 4f electrons of Ho in the core, and so leaves out their moments.", "The measured direction of the moments of its Ho atoms is along c, by neutron scattering, on a polycrystal (quoted by Kong et al., arXiv:1311.3321, 2013). The calculation holds the 4f electrons of Ho in the core, and so leaves out their moments.", "A real order can be non-collinear, or repeat over a longer distance than any of the few arrangements that are calculated."], "notes_on_the_results": {"notes": ["The relaxed crystal is itself among the listed phases, one from the Materials Project, and the Materials Project or the COD lists a sample in its space group.", "In its magnetic order, a distortion strains the crystal by up to 1.1%, which is averaged out in the structure that is given."]}, "run_times": {"relaxation_and_ground_state": ["The learned potential PET-OMat, first guess at the structure, which DFT may not use (5 atoms): 10 s on 4 vCPUs (Intel Xeon).", "Our DFT code, r²SCAN single point, 22 runs: from 5 s (5 atoms, 400 k-points, light settings) to 56 s (10 atoms, 200 k-points, spin-polarised, light settings) on 4 vCPUs, summing to 6.5 min.", "Our DFT code, r²SCAN single point, 4 runs (10 atoms, spin-polarised): from 14 s to 19 s (both of those: 600 k-points) on 16 vCPUs (AMD EPYC), summing to 64 s.", "Our DFT code, r²SCAN relaxation, 2 runs (5 atoms, 512 k-points): 25 s (spin-polarised, 7 steps) and 29 s (6 steps) on 4 vCPUs.", "Our DFT code, r²SCAN relaxation, 3 runs (spin-polarised): from 13 s (5 atoms, 1,125 k-points, 5 steps) to 30 s (10 atoms, 256 k-points, 7 steps) on 16 vCPUs (AMD EPYC), summing to 58 s.", "Our DFT code, r²SCAN single point (10 atoms, 200 k-points, spin-polarised, light settings): 4.5 min on 4 vCPUs (Intel Xeon).", "Our DFT code, r²SCAN single point with band energies (10 atoms, 600 k-points, bands at 252 k-points, spin-polarised): 37 s on 16 vCPUs (AMD EPYC).", "Together these used 91 vCPU-minutes."]}}